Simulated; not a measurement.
{"series": "Core levels after a step on bare Al(111): first WL₆ dissociates at its bond to L; and in this step the fragment gives L to the face", "what_changes": "the ligand L", "about": "These values are gathered from the members' own records, and the series may have further members that aren't given here. A pair of members is compared in the methods that have both. The methods disagree on it if two put it in opposite orders, each by more than any stated margin, and it's otherwise too close to tell if one is within that margin. Signs are counted likewise. A percentage is null where the mean size is within the margin. Agreement between methods doesn't show that they're right.", "quantities": [{"quantity": "W 4f7/2 binding energy from the Fermi level, in eV", "methods_and_checks": ["Plane-wave PAW DFT in VASP 6.6.1, as the difference of total energies with and without a core hole, corrected on a surface for the hole's periodic images. Each functional takes the same structure, which r²SCAN+rVV10 in our DFT code relaxed, mostly from a learned potential's proposal. Each element's binding energies are tied to one measured line, so the functionals' agreement on their size shows little, and it's their changes between members that test them. The runs have a frozen core, and on our test molecules r²SCAN's 2p shifts of Al, Si, P and S were on average 6 to 7% larger than all-electron PySCF's, by up to 0.6 eV, and some metals' were off by as large a share or more. A small shift whose initial- and final-state parts nearly cancel can be off by a larger one. A member with unlike atoms of an element gives the sort that its note names. Unless the quantity names an element, that atom can be of another element from one member to the next, as the one that binds comes first. Outside metals each face has its own zero, its vacuum level, so a change of binding energy between faces includes that of their potentials, and spectra wouldn't show it as it stands. Members can differ in their site and coverage, and their own records have the known errors."], "members": [{"member": "CO", "note": "4f7/2 of W in C4O4W, bonded to 4 C, and to 4 Al of the surface; its sort is unchecked against measurements", "r²SCAN": 31.14, "RPBE": 31.14, "PBEsol": 31.11}, {"member": "F", "note": "4f7/2 of W in F4W, bonded to 4 F, and to Al of the surface; its own record has a doubt; its sort is unchecked against measurements", "r²SCAN": 31.94, "RPBE": 32.04, "PBEsol": 32.07}], "agreement": {"margin": 0.1, "all methods": {"on_each_member's_sign": {"agree": 2, "disagree": 0}, "on_each_pair's_order": {"agree": 1, "disagree": 0}}, "RPBE against r²SCAN": {"on_each_member's_sign": {"agree": 2, "disagree": 0}, "on_each_pair's_order": {"agree": 1, "disagree": 0}, "mean_difference": 0.05, "mean_absolute_difference_as_percent_of_the_mean_size": 0.2, "mean_absolute_difference_in_changes_between_members_as_percent_of_their_mean_size": 12.5}, "PBEsol against r²SCAN": {"on_each_member's_sign": {"agree": 2, "disagree": 0}, "on_each_pair's_order": {"agree": 1, "disagree": 0}, "mean_difference": 0.05, "mean_absolute_difference_as_percent_of_the_mean_size": 0.3, "mean_absolute_difference_in_changes_between_members_as_percent_of_their_mean_size": 20.0}}}, {"quantity": "shift from the substrate's own line, of a surface atom that the species has changed, in eV", "methods_and_checks": ["Plane-wave PAW DFT in VASP 6.6.1, as the difference of total energies with and without a core hole, corrected on a surface for the hole's periodic images. Each functional takes the same structure, which r²SCAN+rVV10 in our DFT code relaxed, mostly from a learned potential's proposal. Each element's binding energies are tied to one measured line, so the functionals' agreement on their size shows little, and it's their changes between members that test them. The runs have a frozen core, and on our test molecules r²SCAN's 2p shifts of Al, Si, P and S were on average 6 to 7% larger than all-electron PySCF's, by up to 0.6 eV, and some metals' were off by as large a share or more. A small shift whose initial- and final-state parts nearly cancel can be off by a larger one. A member with unlike atoms of an element gives the sort that its note names. Unless the quantity names an element, that atom can be of another element from one member to the next, as the one that binds comes first. Outside metals each face has its own zero, its vacuum level, so a change of binding energy between faces includes that of their potentials, and spectra wouldn't show it as it stands. Members can differ in their site and coverage, and their own records have the known errors."], "members": [{"member": "CO", "note": "2p3/2 of surface Al bonded to 9 Al, and to C of the species; its sort is unchecked against measurements", "r²SCAN": 0.21, "RPBE": 0.22, "PBEsol": 0.21}, {"member": "F", "note": "2p3/2 of surface Al bonded to 3 Al, and to 3 F of the species; its own record has a doubt; its sort is unchecked against measurements", "r²SCAN": 1.97, "RPBE": 1.95, "PBEsol": 1.86}], "agreement": {"margin": 0.1, "all methods": {"on_each_member's_sign": {"agree": 2, "disagree": 0}, "on_each_pair's_order": {"agree": 1, "disagree": 0}}, "RPBE against r²SCAN": {"on_each_member's_sign": {"agree": 2, "disagree": 0}, "on_each_pair's_order": {"agree": 1, "disagree": 0}, "mean_difference": -0.005, "mean_absolute_difference_as_percent_of_the_mean_size": 1.4, "mean_absolute_difference_in_changes_between_members_as_percent_of_their_mean_size": 1.7}, "PBEsol against r²SCAN": {"on_each_member's_sign": {"agree": 2, "disagree": 0}, "on_each_pair's_order": {"agree": 1, "disagree": 0}, "mean_difference": -0.055, "mean_absolute_difference_as_percent_of_the_mean_size": 5.0, "mean_absolute_difference_in_changes_between_members_as_percent_of_their_mean_size": 6.2}}}]}